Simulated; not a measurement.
{"formula": "AgAlSiTe4", "space_group": "I-4", "property": "second-order optical susceptibility", "method": {"name": "r²SCAN perturbation theory to third order, for the electrons at low frequency with the ions held, on the structure from r²SCAN+rVV10", "program": "The DFT code, with our own scripts for the figures over directions", "known_error": "In our tests on CdTe, ZnGeP₂, GaAs and ZnO, whose gaps in r²SCAN are under 1.5 eV, the largest entries were 1.2, 1.2, 1.35 and 3.2 times those measured with infrared light (ZnO's by Zu et al., arXiv:2304.14532), and a smaller entry was far rougher."}, "notes": ["The response has local fields but no excitons, and keeps r²SCAN's own gap, which is about 1.4 eV on its k-mesh, though a mesh can miss the band edges.", "d is half of χ⁽²⁾, in Voigt's notation with x, y and z along a, b and c. Symmetry, and Kleinman's at low frequency, gives the entries that aren't listed, and all change sign in the inverted crystal.", "A powder's d is Kurtz and Perry's root mean square over orientations, which ignores phase matching. The largest d is a size, without its sign.", "Miller's ratio is the powder's d over the cube of the mean linear susceptibility.", "The values leave out spin–orbit coupling.", "The remaining notes are on the crystal's structure and ground state.", "r²SCAN+rVV10 puts Cu's and Ag's filled d levels too high, so such a compound's gap is typically 0.6 to 1.1 eV too narrow, and can close.", "With spin–orbit coupling a gap in r²SCAN+rVV10 is usually too narrow, so it needn't be nearer the real one than the gap without."], "structure": {"cell": {"a": 6.102, "c": 11.409}, "sites": [["Ag", "2a", 0, 0, 0], ["Al", "2c", 0, 0.5, 0.25], ["Si", "2b", 0, 0, 0.5], ["Te", "8g", 0.2169, 0.2472, 0.6352]], "relaxed_in": "r²SCAN+rVV10", "starting_structure": "a calculated one, made by putting other elements into a structure from the Materials Project or the Crystallography Open Database and relaxing it with the learned potential PET-OMat"}, "values": {"powder_d_pm_per_V": 67.5, "largest_d_with_pump_and_harmonic_polarised_alike_pm_per_V": 92.3, "light_polarised_for_that_d": "at θ = 55° from z and φ = −34° from x", "d_pm_per_V": {"d14": 74.6, "d31": -28.8}, "refractive_indices_for_light_polarised": {"across c": 2.947, "along c": 2.949}, "miller_ratio_pm_per_V": 0.149}, "ground_state": {"method": "r²SCAN+rVV10", "program": "dft", "energy_above_hull_meV_per_atom": 0, "magnetic_order": "none"}, "run_times": {"this_property": ["r²SCAN DFPT Raman tensors and χ⁽²⁾ with their ground state (7 atoms, 4×4×4 k-mesh, 6×6×6 k-mesh for the density and further k-points of its own for the field's response): 7.5 min on 16 vCPUs (Intel Xeon)."]}}